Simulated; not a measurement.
{"formula": "Ac2MgGeO6", "space_group": "P4/mmm", "property": "refractive index and optical absorption", "method": {"name": "r²SCAN by independent particles, moved to HSE06's gap, without excitons, local fields, phonons or spin–orbit coupling", "program": "dft", "known_error": "In our tests on 54 crystals with direct gaps over 1.2 eV, it missed the refractive index measured below the gap by 3% on average, while Abbe numbers were about a quarter too high, and absorption near the edge was often only half the measured."}, "notes": ["The remaining notes are on the crystal's structure and ground state.", "The gap in r²SCAN is typically 20 to 30% too narrow, by our tests."], "caution": "Some of these results are doubtful; see the notes after them.", "structure": {"cell": {"a": 5.556, "c": 3.98}, "sites": [["Mg", "1a", 0, 0, 0], ["Ac", "2e", 0, 0.5, 0.5], ["Ge", "1c", 0.5, 0.5, 0], ["O", "1b", 0, 0, 0.5], ["O", "1d", 0.5, 0.5, 0.5], ["O", "4j", 0.2638, 0.2638, 0]], "relaxed_in": "r²SCAN", "starting_structure": "a calculated one from the Alexandria database"}, "values": {"refractive_index_at_long_wavelengths": 2.01, "electronic_permittivity": 4.04, "refractive_index_at_589_nm": 2.04, "refractive_index_at_589_nm_by_polarisation": {"across c": 2.04, "along c": 2.03}, "birefringence_at_long_wavelengths": 0.011, "birefringence_at_589_nm": 0.012, "abbe_number": 50, "onset_of_direct_absorption_at_1_per_μm_eV": 5.63, "onset_above_band_gap_eV": 0.5, "onset_of_direct_absorption_at_10_per_μm_eV": 6.48, "direct_absorption_at_589_nm_per_μm": 0, "efficiency_of_an_ideal_solar_cell_0.5_μm_thick_by_direct_absorption_percent": 0.0}, "ground_state": {"method": "r²SCAN", "program": "dft", "energy_above_hull_meV_per_atom": 32, "magnetic_order": "none"}, "notes_on_the_results": {"notes": ["Every transition is moved up by 0.85 eV, which makes the least direct gap 5.35 eV, as in HSE06. The band gap in HSE06 is 5.13 eV, and without phonons nothing is absorbed between the two.", "The transition across r²SCAN's least direct gap, at Γ, is weak: its Kane energy 2|p|²/m is 0.09 eV, as a mean over polarisations (0.14 across c and 0.00 along c). That is summed over the 3 transitions within about 0.03 eV of the lowest. The first transition at that point whose mean Kane energy is 1 eV or more lies 0.28 eV higher.", "The polarisations' onsets lie close together: their spread, from where one reaches 1 per μm to where all do, is 0.02 eV.", "Up to 12 eV, the mean ε₂, smoothed by 0.1 eV, has a peak of 7.7 at 10.5 eV.", "Spin–orbit coupling, which is left out, narrows the least direct gap by 0.11 eV, and may move the onsets by as much.", "The onsets share the error of HSE06's gap. In our tests on crystals other than halides to which it gave 4 to 6 eV, HSE06 missed 14 measured band gaps by 0.4 eV on average, nearly always too narrow, and 28 edges of absorption by as much, either way.", "The remaining notes are on the crystal's structure and ground state.", "The crystal lies 32 meV per atom above another structure of this formula, one from our own calculations in space group Fm-3m."]}, "run_times": {"this_property": ["HSE06 single point with band energies (10 atoms, 54 k-points, bands at 4 k-points): 14 s on 16 vCPUs (Intel Xeon).", "r²SCAN single point with independent-particle optics, 2 runs (10 atoms, 175 k-points): 16 s (1 k-point for the optics, 43 empty bands) and 2.1 min (53 empty bands, k·p interpolation between the k-points) on 4 vCPUs (Intel Xeon).", "Together these used 13 vCPU-minutes."]}}